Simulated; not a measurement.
{"formula": "CdGeAs2", "space_group": "I-42d", "property": "a calculation that gave no result", "of": "the gap in a hybrid whose exact exchange follows the crystal's screening at every distance", "method": {"name": "a range-separated dielectric-dependent hybrid, starting from the crystal as relaxed in r²SCAN+rVV10", "program": "dft", "in_general": "DD-RSH-CAM (Chen et al., 2018, Phys. Rev. Materials 2, 073803) has full exact exchange at short range, and at long range a share 1/ε∞, by r²SCAN. Elements beyond Ni bring spin–orbit coupling, except beside some lanthanides. Zero-point motion is omitted. On 37 semiconductors without O or Cu, at measured cells, its mean error was 0.16 eV, and plain HSE06's 0.22. Many oxides' gaps are 0.5 to 1 eV too wide. The DFT code gives the permittivity, the screening and the levels. Our own scripts fit the range, and find the band edges, taking levels between the k-mesh's points from a like hybrid of shorter range."}, "notes": ["Its times may leave out other runs that it had begun."], "structure": {"cell": {"a": 5.956, "c": 11.243}, "sites": [["Cd", "4a", 0, 0, 0], ["Ge", "4b", 0, 0, 0.5], ["As", "8d", 0.2784, 0.25, 0.125]], "relaxed_in": "r²SCAN+rVV10", "starting_structure": "a calculated one from the Materials Project"}, "notes_on_the_results": {"notes": ["The permittivity in r²SCAN didn't converge, so there is no share of exact exchange to take from it. Its last run gave 14.6 on average, which can't be trusted."]}, "run_times": {"this_calculation": ["r²SCAN DFPT permittivity and Born charges with their ground state (8 atoms, 200 k-points, 800-point k-mesh for the field's response in a reduced basis): 3.2 min on 16 vCPUs (AMD EPYC).", "r²SCAN DFPT permittivity and Born charges with their ground state (8 atoms, 800 k-points, 1,920-point k-mesh for the field's response in a reduced basis): 15 min on 32 vCPUs (Intel Xeon).", "Together these used 8.6 vCPU-hours."]}}